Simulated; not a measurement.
{"formula": "BiFe2PaO8", "space_group": "I-4m2", "property": "electric field gradients and quadrupole couplings", "method": {"name": "r²SCAN+U (U = 2.5 eV on Fe)", "program": "dft", "known_error": "In our tests on 74 crystals, none a known magnet or with a U, 83 quadrupole couplings lay typically 10% from the measured ones, but small ones can be far off, and in four salts with nearly degenerate d orbitals Fe's Mössbauer splittings were mostly 1.6 to 3 times too large."}, "notes": ["The gradients are for atoms at rest. Vzz is the tensor's principal value of largest size. A coupling is the size of eQVzz/h, for the isotope's tabulated quadrupole moment Q (Stone, IAEA, INDC(NDS)-0833, 2021, and for Bi arXiv:2503.19488). A site's number counts its element's sites in the structure's order. The gradients are calculated with harder PAW data than usual, which can change the gradients at elements other than Bi by about a tenth.", "Spin–orbit coupling is left out, which can move the gradients at and beside Bi and Pa. In our tests it moved some heavy elements' by next to nothing, and Bi's in Bi₂Se₃ by over half.", "The gradients are those of the magnetic state, whose order, uneven filling of the orbitals or slight distortion can give a site a gradient or an asymmetry that the structure's symmetry forbids. Where it makes a site's atoms differ, the largest is given. An NQR line leaves out the hyperfine field of that order, which would split it.", "The remaining notes are on the crystal's structure and ground state.", "Few compounds of Pa have been made, so a missing competing phase is likelier than usual.", "r²SCAN+U can choose the wrong magnetic order, or give one to a crystal that really has none."], "caution": "The crystal's structure or ground state is in some doubt; see the notes after the results.", "structure": {"cell": {"a": 6.852, "c": 6.755}, "sites": [["Bi", "2a", 0, 0, 0], ["Fe", "2b", 0, 0, 0.5], ["Fe", "2c", 0, 0.5, 0.25], ["Pa", "2d", 0, 0.5, 0.75], ["O", "8i", 0.1877, 0, 0.3008], ["O", "8i", 0.3097, 0, 0.9447]], "relaxed_in": "r²SCAN+U (U = 2.5 eV on Fe)", "starting_structure": "a calculated one from the Alexandria database"}, "values": {"sites": {"Bi": {"Vzz_1e21_V_per_m2": 30.7, "asymmetry": 0.0, "Vzz_axis": "along c", "isotope": "209Bi", "quadrupole_coupling_size_MHz": 313, "highest_NQR_line_MHz": 52.2}, "Fe1": {"Vzz_1e21_V_per_m2": -9.63, "asymmetry": 0.0}, "Fe2": {"Vzz_1e21_V_per_m2": -5.97, "asymmetry": 0.0}, "Pa": {"Vzz_1e21_V_per_m2": null}, "O1": {"Vzz_1e21_V_per_m2": -4.06, "asymmetry": 0.58, "isotope": "17O", "quadrupole_coupling_size_MHz": 2.51, "highest_NQR_line_MHz": 0.713}, "O2": {"Vzz_1e21_V_per_m2": 10.4, "asymmetry": 0.37, "isotope": "17O", "quadrupole_coupling_size_MHz": 6.41, "highest_NQR_line_MHz": 1.87}}}, "ground_state": {"method": "r²SCAN+U", "program": "dft", "energy_above_hull_meV_per_atom": 158, "magnetic_order": "ferrimagnetic"}, "notes_on_the_results": {"notes": ["In 10²¹ V/m², Vzz comes out as +36.9 (asymmetry 0.00) at Pa. That isn't given as a value, since the f shell may be partly filled, and this calculation can't be relied on for which of its orbitals are filled.", "By Löwdin's projections, Bi's p orbital along the axis of Vzz holds 0.53 electrons, and the two across it 0.53 each on average. These counts move charge from anions to cations, so they compare only between sites with like neighbours, and to about 0.03 electron. In our tests an imbalance of under 0.2 electron followed the gradient poorly.", "At Fe1, Fe2, O1 and O2, a coarser mesh of k-points may change the gradient by up to a quarter, or by 0.04 × 10²¹ V/m² where it is small.", "The remaining notes are on the crystal's structure and ground state.", "Its opposed Fe moments are equal, as in an antiferromagnet, and it counts as ferrimagnetic only because no symmetry relates their sites.", "The electrons with a U may settle in several states, and this is the lowest that a search found in this cell.", "The crystal comes out as a metal with its U, which suits insulators: a U favours moments, and an order of charges or orbitals that would open a gap can be missed."]}, "run_times": {"this_property": ["r²SCAN+U single point with electric field gradients, 2 runs (12 atoms, spin-polarised, 800 eV cutoff): 73 s (500 k-points) and 3.1 min (11×11×11 k-mesh) on 16 vCPUs (Intel Xeon).", "r²SCAN+U single point (12 atoms, 500 k-points, spin-polarised): 45 s on 16 vCPUs (Intel Xeon).", "Together these used 82 vCPU-minutes."]}}